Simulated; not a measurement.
{"formula": "Hf4NbC5", "space_group": "R-3m", "property": "optical response and colour of a metal", "method": {"name": "r²SCAN", "program": "dft", "known_error": "In our tests on 21 metals, its reflectance near 633 nm missed the measured one by 4 percentage points in the median, but by 19 to 28 in copper, TiN and AuAl₂, and in an earlier test by 38 in VN."}, "notes": ["The spectrum is that of independent particles, without local fields or spin–orbit coupling. The free electrons' damping isn't calculated, but taken as 0.1 eV. The transitions between bands are smeared by 0.1 eV, and their lifetimes, which would smooth peaks and dips, are left out.", "A reflectance is a flat surface's at normal incidence, and the colour is that of its mirror reflection in daylight. They and ε are means over polarisations. The film is free-standing and has that mean ε, and the sunlight is AM1.5G. The sphere is far smaller than the wavelength, and a value for a range is a mean over photon energy.", "The lowest plasmon is taken as the first energy at which ε₁ rises through zero with an ε₂ under 2, or under 5 if that zero is sharp. The strongest peak of energy loss can lie far higher. Over 8 eV ε₁ often grazes zero, so the plasmon can be many eV wide, and another zero could have counted. Its energy hasn't been tested against measurement.", "The remaining notes are on the crystal's structure and ground state.", "Another structure of this formula, one from Alexandria in space group I4/m, lies 5 meV per atom below the crystal."], "structure": {"cell": {"a": 3.256, "c": 39.907}, "sites": [["Hf", "6c", 0, 0, 0.2003], ["Hf", "6c", 0, 0, 0.3992], ["Nb", "3a", 0, 0, 0], ["C", "3b", 0, 0, 0.5], ["C", "6c", 0, 0, 0.0992], ["C", "6c", 0, 0, 0.3015]], "relaxed_in": "r²SCAN", "starting_structure": "a calculated one, made by putting other elements into a structure from the Materials Project or the Crystallography Open Database and relaxing it with the learned potential PET-OMat"}, "values": {"unscreened_plasma_energy_of_free_electrons_eV": 4.06, "least_unscreened_plasma_energy_over_polarisations_eV": 3.71, "polarisation_of_plasmon_and_onset": "across c", "lowest_plasmon_eV": 21.83, "interband_onset_eV": null, "reflectance_percent": {"450 nm": 38, "550 nm": 41, "633 nm": 43, "650 nm": 43}, "permittivity_at_633_nm": {"ε1": 5.8, "ε2": 14}, "interband_ε2": {"0.5 eV": 38, "0.75 eV": 26, "1 eV": 16, "1.25 eV": 13, "1.5 eV": 12, "2 eV": 14, "3 eV": 11, "5 eV": 10}, "colour_CIELAB": {"L*": 70, "a*": 0, "b*": 3, "C*": 3}, "sunlight_absorbed_by_an_opaque_piece_percent": 53, "daylight_through_a_10_nm_film_percent": 33, "width_of_hyperbolic_range_eV": 0.0, "absorption_of_a_small_sphere_in_water_um2_per_um3": {"400 to 700 nm": 14, "700 to 1350 nm": 8.2}, "mean_interband_ε2_from_800_to_2500_nm": 19}, "ground_state": {"method": "r²SCAN", "program": "dft", "energy_above_hull_meV_per_atom": 7, "magnetic_order": "none"}, "notes_on_the_results": {"notes": ["The free electrons' plasma energy is 4.06 eV (4.2 across c and 3.7 along c). The plasmon is given for light polarised across c, where the crystal conducts best. That polarisation's ε₁ first rises through zero at 1.15 eV, but with an ε₂ of 16 that is too damped to count as a plasmon. The lowest zero that is sharp, or has little loss, is the plasmon at 21.83 eV.", "For light polarised across c, the ε₂ of the transitions between bands is already over 1 at 0.3 eV, the lowest energy that is looked at, so no onset is given. A clear window, in which it stays under 1 just above the plasmon, is looked for only where the plasmon lies under 5 eV.", "At 633 nm, depending on the polarisation, it reflects 44% across c and 41% along c, a contrast of 2 points by the unrounded values.", "The absorption of a small sphere of it in water has no strong, clear peak between 0.5 and 5 eV, but rises to 43 μm² per μm³ by 5 eV. The sphere's plasmon needs ε₁ near −3.5 and a small ε₂.", "From 6.89 eV to 7.87 eV, ε₁ is negative for one polarisation and positive for another, and that is the widest of several such stretches. But to count as hyperbolic it has to be larger in size than ε₂ in both, and no such range is 0.05 eV wide. Within that stretch it comes nearest at 7.12 eV, where ε is −0.36 + 7.5i across c and 1.4 + 7.4i along c."]}, "run_times": {"this_property": ["r²SCAN single point with independent-particle optics (10 atoms, 675 k-points, 65 empty bands): 18 min on 4 vCPUs (AMD EPYC)."]}}